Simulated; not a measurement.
{"formula": "BaCaRh2N2", "space_group": "P-4m2", "property": "band gap", "method": {"name": "HSE06, without phonons or spin–orbit coupling", "program": "dft", "known_error": "In our tests HSE06 closed several narrow gaps, of up to 0.3 eV, and an optical one of 0.75 eV. A zero can also be false where the real crystal has a lower symmetry."}, "notes": ["The calculation keeps the crystal's symmetry, so it could miss a gap that needs orbitals or charges to order, or atoms to pair."], "values": {"band_gap_eV": 0.0}, "structure": {"cell": {"a": 3.763, "c": 7.772}, "sites": [["Ba", "1a", 0, 0, 0], ["Ca", "1d", 0, 0, 0.5], ["Rh", "2f", 0.5, 0.5, 0.2862], ["N", "2g", 0, 0.5, 0.2829]], "relaxed_in": "r²SCAN", "starting_structure": "a calculated one from the Open Quantum Materials Database"}, "ground_state": {"method": "r²SCAN", "program": "dft", "energy_above_hull_meV_per_atom": 6, "band_gap_eV": 0.0, "magnetic_order": "none"}, "run_times": {"this_property": ["HSE06 single point with band energies (6 atoms, 128 k-points, bands at 1 k-point): 28 s on 16 vCPUs (AMD EPYC).", "HSE06 single point (6 atoms, 128 k-points): 23 s on 16 vCPUs (AMD EPYC).", "Together these used 14 vCPU-minutes."]}}